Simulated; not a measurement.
{"formula": "Sr4Ca4Co5Fe3O24", "space_group": "P1", "property": "band gap", "method": {"name": "HSE06, without phonons or spin–orbit coupling", "program": "dft", "known_error": "In our tests HSE06 and r²SCAN disagreed on which magnets are half-metals, as on Co₂MnSi and Co₂FeSi, and we have no test of one spin's gap against measurement."}, "notes": ["HSE06 exaggerates a metal's splitting of the spins, and can make a half-metal of one that really has no such gap, or no moments.", "The calculation keeps the crystal's symmetry, so it could miss a gap that needs orbitals or charges to order, or atoms to pair.", "The remaining notes are on the crystal's structure and ground state.", "r²SCAN+U can choose the wrong magnetic order, or give one to a crystal that really has none."], "caution": "The crystal's structure or ground state is in some doubt; see the notes after the results.", "values": {"band_gap_eV": 0.0, "gap_of_one_spin_eV": 1.87, "sizes_of_the_largest_moments_within_atomic_spheres_μB": {"Fe": 3.41, "Co": 2.77, "O": 0.22}}, "structure": {"cell": {"a": 7.595, "b": 7.602, "c": 7.672, "alpha": 89.85, "beta": 90.08, "gamma": 90.21}, "sites": [["Sr", "1a", 0, 0, 0], ["Sr", "1a", 0.0016, 0.4947, 0.0065], ["Sr", "1a", -0.0003, 0.4994, 0.5112], ["Sr", "1a", 0.4987, 1.011, 0.4915], ["Ca", "1a", 0.5026, 0.0152, -0.0197], ["Ca", "1a", 0.5002, 0.5051, -0.0064], ["Ca", "1a", 0.5011, 0.5101, 0.4915], ["Ca", "1a", 0.9987, 0.0021, 0.5046], ["Co", "1a", 0.2508, 0.7556, 0.2487], ["Co", "1a", 0.2527, 0.254, 0.7488], ["Co", "1a", 0.253, 0.7528, 0.7485], ["Co", "1a", 0.7479, 0.2543, 0.7487], ["Co", "1a", 0.7482, 0.7532, 0.7483], ["Fe", "1a", 0.2528, 0.2536, 0.2497], ["Fe", "1a", 0.7463, 0.7547, 0.2481], ["Fe", "1a", 0.7477, 0.2533, 0.2493], ["O", "1a", -0.0001, 0.2261, 0.7125], ["O", "1a", 0.0153, 0.7272, 0.2466], ["O", "1a", 0.2537, 0.7383, 0.5172], ["O", "1a", 0.2735, 0.0196, 0.7362], ["O", "1a", 0.2143, 1.009, 0.2805], ["O", "1a", 0.2861, 0.2809, 0.4918], ["O", "1a", 0.2567, 0.7684, 0.9792], ["O", "1a", 0.2898, 0.5002, 0.2271], ["O", "1a", 0.2275, 0.2343, 1.0084], ["O", "1a", 0.2321, 0.4872, 0.7664], ["O", "1a", 0.4838, 0.7858, 0.2456], ["O", "1a", 0.5006, 0.2748, 0.7929], ["O", "1a", 0.5006, 0.2142, 0.2175], ["O", "1a", 0.5128, 0.7268, 0.7476], ["O", "1a", 0.7728, 0.2333, 0.0085], ["O", "1a", 0.7142, 0.5051, 0.2246], ["O", "1a", 0.7407, 0.7767, 0.0075], ["O", "1a", 0.7701, 0.4868, 0.7671], ["O", "1a", 0.7146, 0.2806, 0.4907], ["O", "1a", 0.7256, 0.0194, 0.7353], ["O", "1a", 0.744, 0.731, 0.4884], ["O", "1a", 0.7816, 1.0028, 0.2789], ["O", "1a", 0.9863, 0.7738, 0.7438], ["O", "1a", 0.9992, 0.2819, 0.2731]], "relaxed_in": "r²SCAN+U (U = 2.3 eV on Co and 2.5 eV on Fe)", "starting_structure": "a calculated one from the Materials Project"}, "ground_state": {"method": "r²SCAN+U", "program": "dft", "energy_above_hull_meV_per_atom": 73, "band_gap_eV": 0.0, "magnetic_order": "ferromagnetic"}, "notes_on_the_results": {"notes": ["It is a half-metal in HSE06: the minority spin has a gap of 1.87 eV, with the Fermi level about 0.6 eV above the gap's lower edge.", "In r²SCAN+U it is a half-metal too.", "The remaining notes are on the crystal's structure and ground state.", "Started from a learned potential's guess instead, DFT relaxes the crystal into another form, with space group P1 and 11.07 Å³ per atom, which is 4 meV per atom lower.", "The crystal comes out as a metal with its U, which suits insulators: a U favours moments, and an order of charges or orbitals that would open a gap can be missed."]}, "run_times": {"this_property": ["HSE06 single point with band energies, 2 runs (40 atoms, 36 k-points, bands at 11 k-points, spin-polarised): 4.2 min each on 32 vCPUs.", "PBEsol+U single point, 7 runs (40 atoms, 8 k-points, spin-polarised): 37 s to 3.2 min each on 4 vCPUs, summing to 9.9 min.", "PBEsol+U search for the lowest filling of the orbitals (40 atoms, 8 k-points, spin-polarised, light settings): 8.9 min on 16 vCPUs (AMD EPYC).", "Together these used 7.5 vCPU-hours."]}}